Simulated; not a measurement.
{"formula": "Sc6BiAs2S3", "space_group": "C2/m", "property": "optical response and colour of a metal", "method": {"name": "r²SCAN", "program": "dft", "known_error": "In our tests on 21 metals, its reflectance near 633 nm missed the measured one by 4 percentage points in the median, but by 19 to 28 in copper, TiN and AuAl₂, and in an earlier test by 38 in VN."}, "notes": ["The spectrum is that of independent particles, without local fields or spin–orbit coupling. The free electrons' damping isn't calculated, but taken as 0.1 eV. The transitions between bands are smeared by 0.1 eV, and their lifetimes, which would smooth peaks and dips, are left out.", "A reflectance is a flat surface's at normal incidence, and the colour is that of its mirror reflection in daylight. They and ε are means over polarisations. The film is free-standing and has that mean ε, and the sunlight is AM1.5G. The sphere is far smaller than the wavelength, and a value for a range is a mean over photon energy.", "The lowest plasmon is taken as the first energy at which ε₁ rises through zero with an ε₂ under 2, or under 5 if that zero is sharp. The strongest peak of energy loss can lie far higher. Over 8 eV ε₁ often grazes zero, so the plasmon can be many eV wide, and another zero could have counted. Its energy hasn't been tested against measurement."], "structure": {"cell": {"a": 16.757, "b": 3.832, "c": 7.733, "beta": 103.21}, "sites": [["Sc", "4i", 0.1681, 0, 0.5829], ["Sc", "4i", 0.176, 0, 0.0919], ["Sc", "4i", 0.5004, 0, 0.2786], ["Bi", "2a", 0, 0, 0], ["As", "4i", 0.333, 0, 0.6659], ["S", "2c", 0, 0, 0.5], ["S", "4i", 0.3348, 0, 0.1679]], "relaxed_in": "r²SCAN", "starting_structure": "a calculated one from the Alexandria database"}, "values": {"unscreened_plasma_energy_of_free_electrons_eV": 3.44, "least_unscreened_plasma_energy_over_polarisations_eV": 2.77, "polarisation_of_plasmon_and_onset": "in the direction in which the crystal conducts best", "lowest_plasmon_eV": 17.92, "interband_onset_eV": null, "reflectance_percent": {"450 nm": 37, "550 nm": 33, "633 nm": 33, "650 nm": 33}, "permittivity_at_633_nm": {"ε1": 5.2, "ε2": 8.6}, "interband_ε2": {"0.5 eV": 45, "0.75 eV": 12, "1 eV": 7.6, "1.25 eV": 6.0, "1.5 eV": 6.7, "2 eV": 8.5, "3 eV": 9.4, "5 eV": 8.1}, "colour_CIELAB": {"L*": 64, "a*": 2, "b*": -4, "C*": 5}, "sunlight_absorbed_by_an_opaque_piece_percent": 57, "daylight_through_a_10_nm_film_percent": 45, "width_of_hyperbolic_range_eV": 0.0, "absorption_of_a_small_sphere_in_water_um2_per_um3": {"400 to 700 nm": 15, "700 to 1350 nm": 13}, "mean_interband_ε2_from_800_to_2500_nm": 12}, "ground_state": {"method": "r²SCAN", "program": "dft", "energy_above_hull_meV_per_atom": 61, "magnetic_order": "none"}, "notes_on_the_results": {"notes": ["The free electrons' plasma energy is 3.44 eV (4.0 along a, 3.4 along b and 2.8 perpendicular to the ab plane). The plasmon is given for light polarised in the direction in which the crystal conducts best. That polarisation's ε₁ first rises through zero at 1.27 eV, but with an ε₂ of 5.7 that is too damped to count as a plasmon. The lowest zero that is sharp, or has little loss, is the plasmon at 17.92 eV.", "Up to 8 eV, the mean ε₂ of the transitions between bands has a local peak of 10 at 2.7 eV. For light polarised in the direction in which the crystal conducts best, the ε₂ of the transitions between bands is already over 1 at 0.3 eV, the lowest energy that is looked at, so no onset is given. A clear window, in which it stays under 1 just above the plasmon, is looked for only where the plasmon lies under 5 eV.", "At 633 nm, depending on the polarisation, the reflectance runs from 30 to 38%, a contrast of 8 points.", "Between 0.5 and 5 eV, a small sphere of it in water absorbs with its most prominent peak at 1.22 eV, where its cross-section for each volume is 18 μm² per μm³ and ε is −4.5 + 6.3i for the polarisation that absorbs most. By 5 eV that cross-section has risen further, to 45. The sphere's plasmon needs ε₁ near −3.5 and a small ε₂.", "From 5.70 eV to 6.47 eV, ε₁ is negative for one polarisation and positive for another, and that is the widest of several such stretches. But to count as hyperbolic it has to be larger in size than ε₂ in both, and no such range is 0.05 eV wide. Within that stretch it comes nearest at 6.04 eV, where ε is −0.43 + 6.7i along b and 1.6 + 6.8i at 26° from a."]}, "run_times": {"this_property": ["r²SCAN single point with independent-particle optics (12 atoms, 288 k-points, 144-point k-mesh for the optics, 166 bands, k·p interpolation between the k-points): 68 s on 16 vCPUs (AMD EPYC)."]}}